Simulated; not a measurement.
{"formula": "Cs4NaHf3H2F19", "space_group": "P2_1/m", "property": "band gap", "method": {"name": "HSE06, without phonons or spin–orbit coupling, but for the values that name the coupling", "program": "dft"}, "notes": ["The change that spin–orbit coupling makes to the gap is from HSE06 made self-consistent with it."], "values": {"band_gap_eV": 9.17, "gap_type": "direct", "valence_top_at": "Γ", "conduction_bottom_at": "Γ", "least_direct_gap_eV": 9.17, "band_gap_with_spin_orbit_eV": 9.16, "least_direct_gap_with_spin_orbit_eV": 9.16}, "structure": {"cell": {"a": 11.512, "b": 6.859, "c": 13.229, "beta": 110.25}, "sites": [["Cs", "2e", 0.0243, 0.25, 0.4278], ["Cs", "2e", 0.4685, 0.25, 0.0848], ["Cs", "2e", 0.6377, 0.25, 0.4234], ["Cs", "2e", 0.8549, 0.25, 0.0755], ["Na", "2e", 0.2356, 0.25, 0.2489], ["Hf", "2e", 0.2702, 0.25, 0.7522], ["Hf", "2e", 0.5826, 0.25, 0.7443], ["Hf", "2e", 0.905, 0.25, 0.7541], ["H", "2e", 0.1196, 0.25, 1.0008], ["H", "2e", 0.3672, 0.25, 0.4976], ["F", "2e", 0.0062, 0.25, 0.9192], ["F", "2e", 0.0947, 0.25, 0.7721], ["F", "2e", 0.196, 0.25, 0.0645], ["F", "2e", 0.2879, 0.25, 0.4373], ["F", "2e", 0.4807, 0.25, 0.5805], ["F", "2e", 0.5871, 0.25, 0.8968], ["F", "2e", 0.7167, 0.25, 0.6559], ["F", "2e", 0.7792, 0.25, 0.8413], ["F", "2e", 0.9041, 0.25, 0.6025], ["F", "4f", 0.0848, 0.0401, 0.2401], ["F", "4f", 0.1808, 0.0516, 0.6391], ["F", "4f", 0.3038, 0.0531, 0.8722], ["F", "4f", 0.3769, 0.0327, 0.2602], ["F", "4f", 0.4161, 0.08, 0.7347]], "relaxed_in": "r²SCAN", "starting_structure": "a calculated one from the Materials Project"}, "ground_state": {"method": "r²SCAN", "program": "dft", "energy_above_hull_meV_per_atom": 0, "band_gap_eV": 7.85, "band_gap_with_spin_orbit_eV": 7.85, "magnetic_order": "none"}, "notes_on_the_results": {"on_the_method": {"known_error": "In our tests on 19 halides to which it gave over 6 eV, HSE06 was 2 eV narrower than the measured gap on average."}}, "run_times": {"this_property": ["HSE06 single point with band energies (58 atoms, 9 k-points, bands at 9 k-points): 53 s on 32 vCPUs (AMD EPYC).", "HSE06 single point (58 atoms, 9 k-points): 24 s on 32 vCPUs (AMD EPYC).", "HSE06+SOC single point (58 atoms, 9 k-points): 2.5 min on 32 vCPUs (AMD EPYC).", "Together these used 2.0 vCPU-hours."]}}